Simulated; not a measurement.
{"formula": "SnGe2Se2S", "space_group": "Cmc2_1", "property": "band gap", "method": {"name": "HSE06, without phonons or spin–orbit coupling, but for the values that name the coupling", "program": "dft", "known_error": "In our tests on 150 semiconductors to which it gave 1 to 4 eV, HSE06 missed the measured gap by 0.3 eV on average, and was up to about 1 eV too narrow in ionic ones."}, "notes": ["HSE06's band edges were sought on its k-mesh, at points where the ground state's bands lie at or near their edges, and where its own levels pointed to a narrower gap. So a place that symmetry doesn't fix is usually taken from those bands, and is only rough.", "The change that spin–orbit coupling makes to the gap is from HSE06 made self-consistent with it.", "Coordinates of k are in the reciprocal axes of the conventional cell."], "structure": {"cell": {"a": 15.161, "b": 8.635, "c": 5.853}, "sites": [["Sn", "4a", 0, 0.183, 0], ["Ge", "8b", 0.1485, 0.3527, 0.4822], ["Se", "8b", 0.1471, 0.3581, 0.9208], ["S", "4a", 0, 0.2635, 0.4327]], "relaxed_in": "r²SCAN+rVV10", "starting_structure": "a calculated one from the Alexandria database"}, "values": {"band_gap_eV": 1.65, "gap_type": "indirect", "valence_top_at": "Γ", "conduction_bottom_at": "zone-boundary point k = (0.5, 0.5, 0)", "least_direct_gap_eV": 2.01, "least_direct_gap_at": "near k = (0.17, 0.36, 0)", "band_gap_with_spin_orbit_eV": 1.64, "least_direct_gap_with_spin_orbit_eV": 1.98}, "ground_state": {"method": "r²SCAN+rVV10", "program": "dft", "energy_above_hull_meV_per_atom": 173, "band_gap_eV": 1.21, "band_gap_with_spin_orbit_eV": 1.21, "magnetic_order": "none"}, "run_times": {"this_property": ["HSE06 single point with band energies, 2 runs (12 atoms): 12 s (12 k-points, bands at 1 k-point) and 36 s (48 k-points, bands at 7 k-points) on 16 vCPUs (AMD EPYC).", "HSE06+SOC single point with band energies (12 atoms, 12 k-points, bands at 1 k-point): 32 s on 32 vCPUs (AMD EPYC).", "Together these used 30 vCPU-minutes."]}}